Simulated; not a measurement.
{"material": "Fd-3m LuRh₂(110) on Im-3m V(110)", "family": "joints between two conductors", "design": {"substrate": "V", "film": "LuRh2", "fit": 1}, "method": "One abrupt interface between two stoichiometric slabs in vacuum, at 0 K, with the film strained to the substrate. Indices are on the axes of each space group's standard setting. Each crystal was relaxed beforehand in r²SCAN+rVV10 in VASP. The learned potential PET-MAD ranked its faces and endings, and with D3 chose the arrangement, and but for magnetic metals and some other magnets set the film's thinning and inner displacements and each slab's far face, which DFT holds as they are. r²SCAN+rVV10 in our DFT code (PAW, 480 eV, dipole correction) relaxed up to 6 Å on each side of the interface, and the same atoms of each slab alone, for up to three pairs of endings. The values are those of the pair with the highest work of separation less the cost of its two cuts, which is the potential's less what the bare slabs gain in DFT.", "check_against_measurements": {"summary": "The works were compared with published values for 30 pairs. The 6 pairs of solid elements, whose values rest on estimated surface energies, were 0.27 J/m² off (root mean square), but the 24 of a metal on a carbide, nitride or boride, mostly measured as liquid drops and then raised by 28% (the median by which the solid metals' calculated surface energies exceed their liquids' measured surface tensions), were 1.3 J/m² too high on average, and their differences hardly beat predicting none (1.15 against 1.26 J/m²). The work functions of 41 faces, nearly all of elements, were 0.31 eV off, and 0.11 eV too low on average. Works between other compounds, and the distance, are unchecked. About a fifth of the library was added after this comparison: most of its magnets, ordered alloys and semimetals, every crystal of over 24 atoms, and those with Pr, Nd or a noble gas.", "properties": {"work of separation": {"bar": "missed, with an error in a change of 1.18 J/m², against a bar of 0.45 and 1.44 for predicting no change", "least_change_taken_as_resolved": "1.45 J/m²"}, "contact potential": {"bar": "missed, with an error in a change of 0.41 eV, against a bar of 0.30 and 0.82 for predicting no change", "least_change_taken_as_resolved": "0.45 eV"}}}, "known_limit": "Where our DFT code holds a lanthanide's 4f shell in the core, it uses pslibrary's PAW files with an added f projector. That projector was set by agreement with VASP, so a repeat in VASP isn't wholly independent.", "warnings": ["V is taken to have no magnetic order, and so has no spin here, whether or not r²SCAN would give it a moment.", "The 4f electrons of Lu are held in the core, as for a trivalent atom, by pslibrary's PAW files with an added f projector that was set by agreement with VASP.", "Nothing tests how far the two crystals would react in time, or whether this interface could be grown. Other faces, endings or oxygen contents can give very different values."], "substrate": {"formula": "V", "space_group": "Im-3m", "lattice_lengths_A": [2.979, 2.979, 2.979], "face": "(110)", "cells_in_the_ending": 1, "outer_planes_before_relaxing": "V, V at 2.1 Å", "bare_work_function_eV": 4.98}, "film": {"formula": "LuRh2", "space_group": "Fd-3m", "lattice_lengths_A": [7.389, 7.389, 7.389], "face": "(110)", "cells_in_the_ending": 1, "outer_planes_before_relaxing": "Rh₂, Lu₂Rh₂ at 1.3 Å, Rh₂ at 2.6 Å", "on_the_relaxed_bare_face": "each element's outermost atom lies at a depth of 0.0 Å for Rh and 1.0 Å for Lu", "note": "The lattice lengths are the unstrained crystal's, and the bare levels the strained film's.", "bare_work_function_eV": 4.34}, "fit": "1 cell of LuRh₂(110) on 6 of V(110), with [1-10] along [1-1-1], in 37.6 Å² and 66 atoms; the film is strained by −1.2% and −1.2% in the plane and +1.3% along its normal", "values": {"work_of_separation_J_per_m2": 4.91, "shortest_distance_across_A": 2.35, "contact_potential_eV": -0.64}, "standard_errors": {}, "definitions": {"work_of_separation_J_per_m2": "The energy to part the interface into two relaxed slabs, with the film still strained.", "shortest_distance_across_A": "The shortest distance between an atom of the substrate and one of the film.", "contact_potential_eV": "The film's work function less the substrate's, on the bare faces that join."}, "search": ["the learned potential PET-MAD, with D3's dispersion, relaxed 30 placings of 3 pairs of endings, and has a work of separation of 5.56 J/m² for this one", "LuRh₂ ends, before relaxing and in one cell of its face, in Rh₂, Lu₂Rh₂ at 1.3 Å, Rh₂ at 2.6 Å"], "other_endings": ["in the same DFT with LuRh₂ ending in Rh, Lu₂Rh₂ at 1.3 Å, Rh₂ at 2.6 Å (the cut goes through a plane of Rh₂, and leaves it partly filled, with Rh), which ranks 0.40 J/m² behind: contact potential −0.82 eV and work of separation 4.45 J/m², with a bare work function of 4.16 eV for LuRh₂ and Rh–V nearest across (its joined cell's furthest atom, of Rh, moved 0.71 Å)", "in the same DFT with LuRh₂ ending in Lu₂Rh₂, Rh₂ at 1.3 Å, Lu₂Rh₂ at 2.6 Å, which ranks 0.85 J/m² behind: contact potential −1.15 eV and work of separation 4.06 J/m², with a bare work function of 3.83 eV for LuRh₂ and Rh–V nearest across (its joined cell's furthest atom, of V, moved 0.29 Å)"], "bonding": "shortest distance across 2.35 Å (Rh–V, the film's atom first); contacts within 1.17 times their covalent radii and 0.7 Å of both atoms' shortest: Rh–V 37.2 per nm² at 2.35–2.93 Å, Lu–V 10.6 per nm² at 3.24–3.40 Å", "structure": {"cell_A": [[-5.16, 0.0, 0.0], [0.0, -7.297, 0.0], [0.0, 0.0, 38.4]], "symbols": "V V V V V V V V V V V V V V V V V V V V V V V V V V V V V V V V V V V V Lu Lu Rh Rh Rh Rh Lu Lu Rh Rh Rh Rh Lu Lu Rh Rh Rh Rh Lu Lu Rh Rh Rh Rh Lu Lu Rh Rh Rh Rh", "substrate_atoms": 36, "positions_from_the_learned_potential_A": [[-2.58, -3.66, 7.39], [-3.44, -4.87, 9.36], [-2.58, -3.65, 11.49], [-3.44, -4.87, 13.58], [-2.57, -3.64, 15.7], [-3.44, -4.86, 17.77], [-3.44, -1.23, 7.39], [-4.3, -2.44, 9.36], [-3.44, -1.22, 11.49], [-4.3, -2.43, 13.58], [-3.44, -1.22, 15.66], [-4.26, -2.37, 17.67], [-5.16, -3.66, 7.39], [-0.86, -4.87, 9.36], [-0.0, -3.65, 11.49], [-0.86, -4.86, 13.58], [-5.15, -3.65, 15.68], [-0.86, -4.86, 17.73], [-0.86, -1.23, 7.39], [-1.72, -2.44, 9.36], [-0.86, -1.22, 11.49], [-1.72, -2.43, 13.58], [-0.86, -1.21, 15.7], [-1.7, -2.37, 17.84], [-1.72, -6.09, 7.39], [-2.58, -0.01, 9.36], [-1.72, -6.08, 11.49], [-2.58, -7.3, 13.58], [-1.73, -6.07, 15.68], [-2.62, -0.06, 17.67], [-4.3, -6.09, 7.39], [-5.16, -0.01, 9.36], [-4.3, -6.08, 11.49], [-0.01, -7.29, 13.58], [-4.31, -6.09, 15.7], [-0.03, -0.05, 17.84], [-2.16, -3.81, 30.99], [-4.74, -5.92, 31.0], [-0.87, -1.21, 31.01], [-3.45, -1.22, 31.01], [-4.74, -3.08, 29.91], [-2.17, -6.63, 29.91], [-4.74, -0.32, 28.45], [-2.16, -2.1, 28.45], [-3.45, -4.85, 28.51], [-0.87, -4.87, 28.51], [-2.16, -6.7, 27.24], [-4.75, -3.02, 27.24], [-2.17, -3.94, 25.88], [-4.74, -5.78, 25.88], [-0.88, -1.21, 25.88], [-3.45, -1.21, 25.89], [-4.75, -3.12, 24.61], [-2.15, -6.59, 24.61], [-4.74, -0.31, 23.36], [-2.15, -2.11, 23.36], [-3.45, -4.85, 23.16], [-0.87, -4.86, 23.08], [-2.17, -6.98, 21.98], [-4.74, -2.73, 21.97], [-2.29, -3.71, 20.73], [-4.62, -6.01, 20.72], [-0.87, -1.21, 20.13], [-3.45, -1.21, 19.83], [-4.94, -3.59, 19.53], [-1.97, -6.12, 19.54]], "relaxed_positions_A": [[-2.58, -3.66, 7.39], [-3.44, -4.87, 9.36], [-2.58, -3.65, 11.49], [-3.44, -4.86, 13.56], [-2.57, -3.64, 15.65], [-3.45, -4.87, 17.7], [-3.44, -1.23, 7.39], [-4.3, -2.44, 9.36], [-3.44, -1.22, 11.49], [-4.3, -2.43, 13.57], [-3.44, -1.22, 15.63], [-4.27, -2.4, 17.67], [-5.16, -3.66, 7.39], [-0.86, -4.87, 9.36], [-0.0, -3.65, 11.49], [-0.86, -4.86, 13.57], [-5.15, -3.66, 15.65], [-0.86, -4.86, 17.7], [-0.86, -1.23, 7.39], [-1.72, -2.44, 9.36], [-0.86, -1.22, 11.49], [-1.71, -2.43, 13.58], [-0.86, -1.22, 15.69], [-1.7, -2.38, 17.77], [-1.72, -6.09, 7.39], [-2.58, -0.01, 9.36], [-1.72, -6.08, 11.49], [-2.58, -7.3, 13.57], [-1.73, -6.07, 15.65], [-2.61, -0.03, 17.67], [-4.3, -6.09, 7.39], [-5.16, -0.01, 9.36], [-4.3, -6.08, 11.49], [-0.01, -7.3, 13.58], [-4.31, -6.09, 15.65], [-0.02, -0.05, 17.77], [-2.16, -3.81, 31.0], [-4.74, -5.92, 31.0], [-0.87, -1.2, 31.01], [-3.44, -1.21, 31.01], [-4.74, -3.08, 29.91], [-2.16, -6.63, 29.91], [-4.74, -0.32, 28.45], [-2.16, -2.1, 28.45], [-3.44, -4.85, 28.51], [-0.86, -4.86, 28.51], [-2.16, -6.7, 27.25], [-4.74, -3.02, 27.25], [-2.16, -3.94, 25.89], [-4.74, -5.78, 25.89], [-0.87, -1.21, 25.89], [-3.45, -1.21, 25.89], [-4.76, -3.14, 24.63], [-2.15, -6.57, 24.63], [-4.75, -0.31, 23.35], [-2.16, -2.11, 23.36], [-3.45, -4.86, 23.15], [-0.87, -4.86, 23.09], [-2.18, -6.99, 22.01], [-4.73, -2.73, 22.01], [-2.3, -3.68, 20.67], [-4.61, -6.03, 20.68], [-0.87, -1.21, 20.18], [-3.45, -1.21, 19.81], [-4.97, -3.59, 19.56], [-1.93, -6.12, 19.56]], "largest_force_eV_per_A": 0.051}, "run_times": ["structure search with the learned potential PET-MAD and D3 (66 atoms): 141 s on 16 vCPUs (Intel Xeon).", "r²SCAN+rVV10 relaxation of a slab in our DFT code, 6 runs (30 to 66 atoms): 80 to 633 s each on 16 vCPUs (Intel Xeon).", "r²SCAN+rVV10 single point of a slab in our DFT code, 6 runs (30 to 66 atoms): 145 to 726 s each on 16 vCPUs (AMD EPYC, Intel Xeon).", "r²SCAN+rVV10 relaxation of a slab in our DFT code (36 atoms): 66 s on 16 vCPUs (AMD EPYC).", "r²SCAN+rVV10 single point of a slab in our DFT code (36 atoms): 59 s on 16 vCPUs (AMD EPYC)."]}